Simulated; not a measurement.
{"formula": "MgPaUO6", "space_group": "P-31c", "property": "Bader charges", "method": {"name": "r²SCAN, with Bader's analysis of the density", "program": "our DFT code", "known_error": "In our tests on over 100 crystals, our DFT code's and VASP's mean charges of an element differed by 0.01 e in the median, and by about 0.3 e at most, in perchlorates, where our DFT code's match a calculation with all the electrons."}, "notes": ["A Bader charge is not an oxidation state: in a salt it's usually smaller, and in an alloy it also counts how the atoms share the space.", "Our own script averages the atoms' charges, and gives any maximum of the density on a bond between two like atoms of a non-metal or metalloid to those atoms.", "The values leave out spin–orbit coupling.", "The remaining notes are on the crystal's structure and ground state.", "Few compounds of Pa have been made, so a missing competing phase is likelier than usual.", "A partly filled 5f shell has several states in r²SCAN, and a calculation can end in one that is up to 0.1 eV per atom above the lowest, with another gap and another ranking of the magnetic orders.", "The ground state's moments on uranium are the spins alone, without the orbital moments that spin–orbit coupling brings. The real moments on uranium, and their order, may be quite different, or they may vanish.", "r²SCAN puts the filled 5f levels of uranium too high and the empty ones too low, so the real gap may be much wider than r²SCAN's, as it was by 1.5 to 2 eV in our tests of three dioxides.", "With spin–orbit coupling a gap in r²SCAN is usually too narrow, so it needn't be nearer the real one than the gap without.", "r²SCAN can choose the wrong magnetic order, or give one to a crystal that really has none."], "caution": "The crystal's structure or ground state is in some doubt; see the notes after the results.", "structure": {"cell": {"a": 5.405, "c": 9.636}, "sites": [["Mg", "2c", "1/3", "2/3", 0.25], ["Pa", "2b", 0, 0, 0], ["U", "2d", "2/3", "1/3", 0.25], ["O", "12i", 0.0054, 0.3359, 0.1315]], "relaxed_in": "r²SCAN", "starting_structure": "a calculated one from the Alexandria database"}, "values": {"mean_charges_e": {"Mg": 1.76, "Pa": 3.04, "U": 2.8, "O": -1.27}, "mean_basin_volumes_Å3": {"Mg": 4.7, "Pa": 15.9, "U": 15.3, "O": 14.3}}, "ground_state": {"method": "r²SCAN", "program": "our DFT code", "energy_above_hull_meV_per_atom": 38, "magnetic_order": "ferromagnetic", "kind_of_order_is_decided_in_this_method": false}, "notes_on_the_results": {"notes": ["The remaining notes are on the crystal's structure and ground state.", "The magnetic order is undecided, since the lowest states are too close to rank with confidence."]}, "run_times": {"this_property": ["Our DFT code, r²SCAN single point with Bader charges (18 atoms, 196 k-points, spin-polarised): 14 s on 16 vCPUs (AMD EPYC)."]}}